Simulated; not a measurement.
{"formula": "TlCuScSe3", "space_group": "P2_1/m", "property": "orbital make-up of the electronic states", "method": {"name": "r²SCAN+rVV10, with Löwdin's projections of the states", "program": "our DFT code", "known_error": "In our tests on 61 crystals, our DFT code and VASP agreed within 0.05 eV on a centre and 1 point on a share nine times in ten, but another choice of orbitals often changes a share by 10 to 60% of itself, and typically moves a centre by 0.1 eV, or by 0.3 for an early metal's d and 0.7 for a metal's p."}, "notes": ["Our DFT code projects the states on free atoms' orbitals, made orthogonal by Löwdin's method, and our own script averages over energy, so counts and shares are approximate.", "A shell's centre is the mean energy of the middle 80% of its filled states, over all its element's atoms, and its marks are the means around their 10% and 90% points. Its count includes its share of the bonds, so a formally empty shell has one too.", "Energies are from the Fermi level, and states are counted down to −12 eV, or −17 for Tl 6s, Tl 6p, Sc 3d and Se 4p. A shell may have gaps between its marks, so its centre is a mean and needn't be a level. Weight in a distant band can pull a mark far out, and the centre too.", "Densities of states are of both spins, and are converged to about 5%, except beside narrow peaks and in dips. Those at the Fermi level are averaged over about 0.1 eV, so beside a steep edge they take in its tail.", "The rest of the states lies in shells that aren't named, such as most elements' outer s, or in no orbital, as between the atoms. Most metals' empty p shells aren't projected on, so their neighbours' counts and shares take in part of that weight.", "The d shell of Sc is wide enough to take in part of the neighbours' states, so its weight in the filled states and at the Fermi level can be too high.", "These states are calculated without spin–orbit coupling, which would split Se 4p and Tl 6p."], "values": {"filled_shells": {"Tl 6s": {"electrons_per_atom": 1.9, "centre_eV": -4.32, "lower_mark_eV": -5.9, "upper_mark_eV": -1.0}, "Tl 6p": {"electrons_per_atom": 1.0, "centre_eV": null, "lower_mark_eV": null, "upper_mark_eV": -1.1}, "Cu 3d": {"electrons_per_atom": 9.6, "centre_eV": -2.45, "lower_mark_eV": -3.8, "upper_mark_eV": -0.9}, "Sc 3d": {"electrons_per_atom": 1.7, "centre_eV": null, "lower_mark_eV": null, "upper_mark_eV": -0.7}, "Se 4p": {"electrons_per_atom": 4.7, "centre_eV": -2.39, "lower_mark_eV": -4.7, "upper_mark_eV": -0.5}}, "states_at_the_fermi_level_per_eV_per_atom": 0.44, "mean_states_per_eV_per_atom_in_ranges_from_the_fermi_level": {"−1.5 to 0 eV": 0.8, "−0.3 to 0 eV": 0.61, "0 to 0.3 eV": 0.33, "0 to 1.5 eV": 0.11}, "shares_at_the_fermi_level_percent": {"Se 4p": 64, "Cu 3d": 21, "Tl 6s": 6, "Sc 3d": 5, "Tl 6p": 1, "the rest": 3}, "states_at_the_fermi_level_per_eV_per_atom_of_its_element": {"Tl 6s": 0.15, "Tl 6p": 0.025, "Cu 3d": 0.56, "Sc 3d": 0.14, "Se 4p": 0.56}}, "structure": {"cell": {"a": 8.696, "b": 3.844, "c": 9.274, "beta": 110.35}, "sites": [["Tl", "2e", 0.2084, 0.25, 0.2334], ["Cu", "2e", 0.0804, 0.25, 0.593], ["Sc", "2e", 0.6752, 0.25, 0.1486], ["Se", "2e", 0.1134, 0.25, 0.8635], ["Se", "2e", 0.5381, 0.25, 0.8407], ["Se", "2e", 0.7837, 0.25, 0.4652]], "relaxed_in": "r²SCAN+rVV10", "starting_structure": "a calculated one from the Alexandria database"}, "ground_state": {"method": "r²SCAN+rVV10", "program": "our DFT code", "energy_above_hull_meV_per_atom": 33, "magnetic_order": "none"}, "notes_on_the_results": {"notes": ["Part of Tl 6p lies far down, among the s bands, which pull its lower mark down to −12.7 eV, and can pull its centre too, which comes out at −4.92 eV, so neither is given as a value.", "Part of Sc 3d lies far down, among the s bands, which pull its lower mark down to −8.4 eV, and can pull its centre too, which comes out at −2.27 eV, so neither is given as a value.", "Within 1.5 eV of the Fermi level the density of states, per eV and atom and averaged over about 0.1 eV, is highest (1.32) at the lower end of that range. Within 1.5 eV of the Fermi level it is lowest (0.000) at +1.30 eV."]}, "run_times": {"this_property": ["Our DFT code, r²SCAN+rVV10 single point with density of states (12 atoms, 180 k-points, 1,088-point k-mesh for the density of states): 62 s on 16 vCPUs (Intel Xeon)."]}}